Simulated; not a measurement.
{"material": "amorphous SiO₂/largely crystalline HfO₂ with an oxide layer of 50% Ta and 50% V", "family": "dipole layers between amorphous silica and largely crystalline hafnia", "design": {"dopant": "Ta", "codopant": "V", "share": 50}, "added_cations_1e14_per_cm2": {"Ta": 3.63, "V": 3.63}, "method": "Learned potentials made this structure. NEP89 quenched the two films, and PET-MAD relaxed them, and then, with every mass set to 25 u, melted the middle of the stack at 5000 K, held it at 3200 K for 4.5 ps, cooled it to 1400 K in 9 ps and then to 100 K, and relaxed it. r²SCAN at 500 eV (PAW, Γ point, dipole correction) then relaxed it for up to 12 steps, towards 0.12 eV/Å. Atoms tagged 0 stayed where the potentials put them, and those tagged 2 moved as one body. The undoped stacks' and crystalline oxides' values were calculated beforehand in the DFT code, with the same PAW files. A threshold shift is the vacuum step of a blank, which is the same stack with a layer of HfO₂, less this stack's.", "check_against_measurements": "This method missed its check: for six elements, differences between mean shifts were 0.32 V off, where 0.25 was allowed and predicting no change gives 0.44. That supports a large change's direction, and not its size. The other quantities are unchecked. No measured shift was compared for V.", "limits": "There is no silicon channel, gate metal or fixed charge, and the layer was put at the interface by hand. The potentials have no explicit long-range electrostatics. PET-MAD's energies favour large dipoles more than r²SCAN's do, so it probably exaggerates differences between layers. The slab's free faces can set its gap. The melt's height is fixed by an assumed volume for each oxide, which the added thickness mostly repeats.", "note": "This is one small glass. Its step scatters from glass to glass by 0.6 to 1.2 V, depending on the layer, so only the mean of many is a prediction. A state's shares are as the DFT code divides it among the atoms, and another division would give other shares.", "zero_of_the_shifts": "The blank only adds HfO₂ to HfO₂, which should shift nothing, yet its vacuum step lies 0.26 ± 0.05 V from that of the stack with no layer, for an unknown cause. So the zero of these shifts is unsure by about that much, and those from the blank were mostly more negative than the measured ones.", "threshold_shift_of_all_cells_V": {"mean": -0.324, "standard_error": 0.056, "cells": 124, "mean_from_the_stack_with_no_layer": -0.07}, "r2SCAN": {"vacuum_step_hafnia_less_silica_eV": -0.617, "slab_gap_eV": 2.339, "highest_filled_state_shares": {"O": 0.95, "Si": 0.0, "Hf": 0.05, "V": 0.0, "Ta": 0.0}, "lowest_empty_state_shares": {"O": 0.27, "Si": 0.01, "Hf": 0.0, "V": 0.7, "Ta": 0.02}, "threshold_shift_V": -1.01, "largest_force_left_eV_per_angstrom": 0.114, "dopants": {"Ta": {"effective_coordination_number": 4.88, "oxygen_bond_angstrom": 1.924, "share_of_its_oxygens_on_Si": 0.28, "share_of_its_oxygens_on_Hf": 0.33}, "V": {"effective_coordination_number": 3.57, "oxygen_bond_angstrom": 1.721, "share_of_its_oxygens_on_Si": 0.18, "share_of_its_oxygens_on_Hf": 0.35}}, "Si_O_Si_bridges": 44, "oxygens_on_one_Si": 8, "O_O_bonds": 0}, "structure_from_the_learned_potentials": {"cell_angstrom": [10.5, 10.5, 30.0], "elements": "O O O Si O Si Si Si O O O O O O Si O Si Si O O O O O O Si O Si O O Si Si Si O Si O O O Si Si O O O O O O O O Si O O O Si O Si O O O O O O Si O Si O Si O Si O Si O Si O O O O O O O Hf O O O O O O Hf Hf Hf O Hf O Hf O O Hf O O O O O O O O O O Hf O O Hf O O O O Hf O Hf Hf O O O O Hf O Hf O O Hf O O O Hf Hf O O Hf Hf Hf Hf O Hf Hf O O Hf V O Ta O O O Ta O Ta O V O O Ta O O O O O V O O O O V O O O", "tags": "1010001111111110011110001100010101011111001110111010111000000010011100001121121121221222111112221212112112221122111122222121122111112122222122211111111111111111111111111111", "positions_angstrom": [[7.095, 9.37, 16.165], [4.009, 0.845, 5.836], [1.364, 2.128, 12.407], [4.506, 9.771, 5.951], [3.148, 3.468, 6.304], [2.521, 4.906, 6.9], [3.123, 4.99, 9.861], [9.191, 2.959, 9.308], [4.981, 9.845, 12.404], [10.156, 5.952, 11.965], [9.548, 0.876, 11.699], [10.255, 9.136, 12.687], [1.775, 5.518, 10.546], [9.15, 5.331, 14.389], [5.418, 3.87, 13.577], [4.399, 2.02, 8.196], [7.486, 9.611, 6.143], [4.197, 2.285, 9.81], [3.564, 1.099, 13.734], [3.834, 1.103, 10.872], [7.578, 9.692, 12.164], [7.993, 0.663, 6.001], [10.472, 0.589, 6.386], [8.596, 8.468, 5.728], [6.17, 9.24, 11.482], [6.807, 5.367, 10.202], [9.773, 7.464, 6.284], [3.448, 8.718, 5.24], [9.188, 4.302, 8.414], [3.66, 0.275, 12.265], [3.411, 1.947, 6.899], [10.101, 4.856, 13.174], [0.634, 7.739, 5.395], [10.375, 2.258, 11.722], [2.069, 1.305, 7.557], [2.286, 9.938, 12.156], [1.745, 9.185, 14.587], [9.132, 9.808, 11.704], [0.968, 6.676, 11.313], [8.071, 3.089, 10.436], [2.666, 6.396, 6.192], [0.243, 10.16, 8.781], [9.067, 9.048, 10.247], [3.062, 3.398, 10.089], [8.862, 6.07, 19.435], [9.349, 5.873, 6.211], [5.947, 9.764, 9.942], [1.351, 8.935, 13.036], [0.746, 7.795, 10.166], [8.902, 1.745, 8.28], [5.595, 2.941, 10.196], [9.834, 4.478, 6.925], [4.318, 5.817, 10.572], [6.73, 3.865, 10.812], [0.048, 2.721, 10.169], [1.863, 9.152, 7.08], [10.144, 7.732, 7.861], [6.03, 9.548, 5.37], [9.42, 3.087, 6.12], [0.948, 4.583, 7.074], [9.185, 1.55, 6.679], [3.348, 5.159, 8.257], [5.72, 6.566, 10.27], [7.209, 9.273, 7.705], [2.166, 7.961, 5.966], [6.504, 3.928, 12.405], [10.273, 8.66, 9.217], [9.633, 3.403, 12.615], [1.078, 0.036, 7.442], [4.611, 9.432, 7.549], [5.838, 8.989, 8.504], [5.655, 7.423, 8.892], [3.424, 2.628, 18.982], [3.136, 7.728, 20.73], [1.691, 4.313, 24.708], [5.935, 2.56, 19.139], [8.394, 7.89, 20.929], [4.13, 0.804, 24.757], [9.868, 0.813, 19.487], [8.347, 4.245, 20.917], [1.726, 2.567, 22.751], [4.832, 0.97, 16.777], [1.69, 0.813, 24.704], [6.942, 7.808, 24.708], [0.616, 0.896, 21.105], [5.567, 4.307, 23.234], [0.319, 4.31, 23.232], [8.236, 6.056, 24.332], [0.594, 4.324, 20.986], [7.26, 2.512, 20.654], [8.383, 0.784, 20.971], [1.984, 6.061, 20.602], [5.93, 6.029, 19.277], [4.132, 4.306, 24.758], [5.567, 0.806, 23.235], [9.38, 0.809, 24.76], [8.752, 9.654, 19.134], [1.728, 9.558, 22.75], [3.412, 2.904, 15.587], [9.383, 4.308, 24.758], [0.751, 9.598, 19.214], [0.604, 7.744, 21.073], [9.699, 2.561, 22.942], [5.23, 4.433, 17.289], [5.53, 5.218, 14.427], [8.234, 9.556, 24.333], [9.704, 9.561, 22.944], [4.45, 2.556, 22.945], [7.268, 9.552, 20.624], [3.338, 5.998, 18.766], [6.977, 6.059, 22.749], [9.702, 6.059, 22.939], [2.134, 8.058, 17.184], [4.723, 4.269, 19.353], [5.812, 7.886, 21.078], [9.737, 4.256, 19.381], [8.232, 2.558, 24.335], [4.452, 9.555, 22.942], [6.978, 9.553, 22.751], [6.942, 4.31, 24.705], [1.692, 7.807, 24.702], [4.548, 0.98, 19.197], [1.728, 6.055, 22.746], [9.821, 7.917, 19.424], [8.754, 7.586, 17.444], [4.452, 6.056, 22.942], [0.316, 0.812, 23.235], [3.156, 4.374, 20.782], [3.757, 9.586, 19.138], [5.838, 4.249, 21.108], [2.145, 9.566, 20.61], [2.042, 2.615, 20.6], [9.384, 7.806, 24.754], [5.807, 0.663, 20.872], [0.319, 7.807, 23.23], [5.57, 7.805, 23.235], [2.983, 6.055, 24.33], [2.982, 2.558, 24.333], [4.132, 7.805, 24.758], [7.308, 6.062, 20.719], [2.984, 9.555, 24.332], [6.976, 2.556, 22.752], [6.939, 0.807, 24.705], [4.662, 7.731, 19.299], [4.5, 1.681, 15.319], [1.5, 4.098, 17.181], [2.192, 3.038, 13.845], [0.776, 6.181, 18.924], [7.099, 6.541, 16.058], [9.123, 4.551, 17.315], [9.014, 5.971, 16.22], [1.018, 2.384, 15.219], [1.873, 5.914, 17.202], [3.866, 3.704, 13.094], [1.008, 2.112, 16.994], [0.77, 2.501, 19.015], [0.35, 6.433, 16.162], [5.174, 5.845, 16.186], [6.068, 7.616, 11.456], [1.725, 7.425, 12.542], [3.138, 0.884, 20.75], [1.176, 4.604, 13.655], [6.372, 8.94, 18.797], [1.477, 9.402, 16.363], [10.043, 1.455, 17.194], [1.977, 0.643, 16.972], [5.177, 7.557, 17.162], [5.812, 2.564, 14.546], [7.016, 8.209, 17.208], [10.41, 9.354, 16.491], [8.72, 2.511, 19.198], [3.297, 5.952, 15.918]]}, "structure_after_r2SCAN": {"cell_angstrom": [10.5, 10.5, 30.0], "elements": "O O O Si O Si Si Si O O O O O O Si O Si Si O O O O O O Si O Si O O Si Si Si O Si O O O Si Si O O O O O O O O Si O O O Si O Si O O O O O O Si O Si O Si O Si O Si O Si O O O O O O O Hf O O O O O O Hf Hf Hf O Hf O Hf O O Hf O O O O O O O O O O Hf O O Hf O O O O Hf O Hf Hf O O O O Hf O Hf O O Hf O O O Hf Hf O O Hf Hf Hf Hf O Hf Hf O O Hf V O Ta O O O Ta O Ta O V O O Ta O O O O O V O O O O V O O O", "tags": "1010001111111110011110001100010101011111001110111010111000000010011100001121121121221222111112221212112112221122111122222121122111112122222122211111111111111111111111111111", "positions_angstrom": [[6.983, 9.429, 15.827], [4.009, 0.845, 5.836], [1.39, 2.084, 12.282], [4.506, 9.771, 5.951], [3.148, 3.468, 6.304], [2.521, 4.906, 6.9], [3.153, 4.986, 9.859], [9.21, 2.956, 9.287], [4.978, 9.807, 12.383], [10.132, 5.957, 11.811], [9.552, 0.857, 11.616], [10.264, 9.141, 12.653], [1.807, 5.531, 10.517], [9.066, 5.343, 14.16], [5.413, 3.862, 13.464], [4.399, 2.02, 8.196], [7.486, 9.611, 6.143], [4.217, 2.293, 9.8], [3.561, 1.084, 13.639], [3.884, 1.091, 10.833], [7.586, 9.69, 12.151], [7.993, 0.663, 6.001], [10.472, 0.589, 6.386], [8.596, 8.468, 5.728], [6.184, 9.225, 11.475], [6.849, 5.373, 10.177], [9.773, 7.464, 6.284], [3.448, 8.718, 5.24], [9.188, 4.302, 8.414], [3.666, 0.24, 12.2], [3.411, 1.947, 6.899], [10.082, 4.854, 13.014], [0.634, 7.739, 5.395], [10.398, 2.224, 11.637], [2.069, 1.305, 7.557], [2.298, 9.902, 12.032], [1.793, 9.261, 14.485], [9.135, 9.796, 11.676], [0.983, 6.684, 11.26], [8.093, 3.069, 10.407], [2.666, 6.396, 6.192], [0.243, 10.16, 8.781], [9.066, 9.008, 10.233], [3.079, 3.396, 10.088], [8.766, 6.12, 19.108], [9.349, 5.873, 6.211], [5.955, 9.756, 9.938], [1.365, 8.942, 12.964], [0.804, 7.824, 10.127], [8.902, 1.745, 8.28], [5.619, 2.967, 10.128], [9.834, 4.478, 6.925], [4.357, 5.798, 10.567], [6.764, 3.861, 10.762], [0.085, 2.703, 10.095], [1.863, 9.152, 7.08], [10.144, 7.732, 7.861], [6.03, 9.548, 5.37], [9.42, 3.087, 6.12], [0.948, 4.583, 7.074], [9.185, 1.55, 6.679], [3.348, 5.159, 8.257], [5.75, 6.559, 10.262], [7.209, 9.273, 7.705], [2.166, 7.961, 5.966], [6.555, 3.866, 12.349], [10.282, 8.658, 9.209], [9.651, 3.379, 12.504], [1.078, 0.036, 7.442], [4.611, 9.432, 7.549], [5.838, 8.989, 8.504], [5.655, 7.423, 8.892], [3.346, 2.68, 18.684], [3.062, 7.773, 20.417], [1.623, 4.36, 24.382], [5.855, 2.614, 18.836], [8.319, 7.934, 20.62], [4.062, 0.851, 24.432], [9.784, 0.853, 19.191], [8.278, 4.298, 20.599], [1.658, 2.613, 22.425], [4.779, 0.947, 16.634], [1.622, 0.86, 24.378], [6.875, 7.854, 24.383], [0.552, 0.93, 20.783], [5.5, 4.354, 22.909], [0.252, 4.356, 22.907], [8.168, 6.103, 24.007], [0.527, 4.371, 20.669], [7.195, 2.559, 20.334], [8.316, 0.83, 20.666], [1.912, 6.107, 20.297], [5.843, 6.091, 18.936], [4.065, 4.353, 24.433], [5.5, 0.852, 22.91], [9.313, 0.856, 24.434], [8.684, 9.699, 18.838], [1.66, 9.604, 22.424], [3.358, 2.902, 15.45], [9.316, 4.355, 24.432], [0.69, 9.644, 18.88], [0.532, 7.802, 20.753], [9.631, 2.608, 22.617], [5.118, 4.472, 16.986], [5.487, 5.279, 14.196], [8.166, 9.602, 24.008], [9.636, 9.608, 22.619], [4.383, 2.602, 22.619], [7.195, 9.598, 20.308], [3.244, 6.032, 18.458], [6.91, 6.105, 22.423], [9.634, 6.105, 22.613], [2.054, 8.063, 16.994], [4.643, 4.316, 19.046], [5.738, 7.936, 20.745], [9.656, 4.312, 19.079], [8.165, 2.605, 24.009], [4.385, 9.602, 22.616], [6.911, 9.599, 22.426], [6.874, 4.357, 24.379], [1.624, 7.853, 24.376], [4.472, 1.027, 18.916], [1.661, 6.101, 22.42], [9.736, 7.956, 19.125], [8.631, 7.672, 17.146], [4.385, 6.102, 22.616], [0.249, 0.858, 22.909], [3.093, 4.429, 20.486], [3.668, 9.64, 18.842], [5.779, 4.319, 20.781], [2.07, 9.619, 20.296], [1.985, 2.67, 20.302], [9.316, 7.853, 24.429], [5.748, 0.71, 20.566], [0.252, 7.854, 22.904], [5.503, 7.852, 22.909], [2.916, 6.102, 24.005], [2.915, 2.604, 24.008], [4.065, 7.852, 24.433], [7.215, 6.108, 20.39], [2.916, 9.601, 24.007], [6.908, 2.603, 22.426], [6.872, 0.853, 24.379], [4.566, 7.794, 18.984], [4.46, 1.694, 15.191], [1.371, 4.148, 16.908], [2.178, 3.069, 13.686], [0.68, 6.223, 18.637], [6.991, 6.596, 15.815], [9.019, 4.59, 17.025], [8.906, 6.024, 15.962], [0.984, 2.4, 14.997], [1.769, 5.963, 16.92], [3.881, 3.675, 12.948], [0.931, 2.162, 16.78], [0.697, 2.543, 18.722], [0.24, 6.508, 15.899], [5.055, 5.911, 15.926], [6.104, 7.601, 11.449], [1.705, 7.41, 12.52], [3.069, 0.936, 20.458], [1.161, 4.636, 13.49], [6.285, 9.017, 18.466], [1.423, 9.459, 16.24], [9.962, 1.509, 16.903], [1.908, 0.697, 16.814], [5.053, 7.647, 16.848], [5.787, 2.591, 14.479], [6.903, 8.279, 16.886], [10.352, 9.412, 16.254], [8.656, 2.555, 18.892], [3.179, 5.977, 15.617]]}, "run_times": ["melt and quench of 2 cells with the learned potential PET-MAD, 64 runs (172 atoms): 1,992 to 7,139 s each on 4 vCPUs (AMD EPYC, Intel Xeon).", "r²SCAN relaxation, 128 runs (172 atoms): 123 to 1,000 s each on 16 vCPUs (AMD EPYC, Intel Xeon).", "HSE06 single point, 4 runs (172 atoms): 624 to 1,039 s each on 16 vCPUs (AMD EPYC, Intel Xeon)."]}